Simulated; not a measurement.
{"formula": "Hf2ZrTaN4", "space_group": "P2/m", "property": "relaxed structure and formation energy", "method": {"name": "r²SCAN", "program": "dft", "known_error": "On compounds other than oxides and halides in our tests, it missed measured formation enthalpies by 0.06 eV per atom and volumes by 1.6% on average. Its competing phases and elements may have used any of our builds. Put on one zero, their energies agreed within 0.13 meV per atom in nine of ten, but about one magnetic run in fifty ended in another state."}, "notes": ["A learned potential took the relaxation's first steps, and DFT finished it. No distortion of lower symmetry was looked for, except any that an order of spins or orbitals brings, so the crystal may be unstable against one.", "The values with spin–orbit coupling rest on a further run, with no atom moved. All the others leave it out.", "The hull is built from a list of measured and predicted phases of these elements, in the same method. Most of those were relaxed by a learned potential and then loosely by DFT, which in a few left the potential's cell as it was.", "In our tests the cohesive energies of 22 transition metals missed by 0.4 eV per atom on average, and a compound carries its elements' errors in proportion.", "The states at the Fermi level are averaged over about 0.1 eV.", "A label such as Hf1 counts that element's sites, in the structure's order.", "The formation energy is relative to hcp Hf, ω-Zr (lower in r²SCAN than its usual form), bcc Ta and N₂ molecules.", "Our list of phases has no other structure of this formula, so none was compared."], "structure": {"cell": {"a": 5.507, "b": 3.182, "c": 5.536, "beta": 109.42}, "sites": [["Hf", "1a", 0, 0, 0], ["Hf", "1e", 0.5, 0.5, 0], ["Zr", "1f", 0, 0.5, 0.5], ["Ta", "1g", 0.5, 0, 0.5], ["N", "2m", 0.2563, 0, 0.7581], ["N", "2n", 0.2528, 0.5, 0.2459]], "relaxed_in": "r²SCAN", "before_relaxation": {"source": "a calculated one from the Alexandria database", "space_group": "P2/m", "cell": {"a": 5.539, "b": 3.2, "c": 5.549, "beta": 109.57}, "sites": [["Hf", "1a", 0, 0, 0], ["Hf", "1e", 0.5, 0.5, 0], ["Zr", "1f", 0, 0.5, 0.5], ["Ta", "1g", 0.5, 0, 0.5], ["N", "2m", 0.2589, 0, 0.7585], ["N", "2n", 0.2541, 0.5, 0.246]]}}, "values": {"formation_energy_eV_per_atom": -1.676, "energy_above_hull_meV_per_atom": 128, "cohesive_energy_eV_per_atom": 7.37, "band_gap_eV": 0.0, "states_at_fermi_level_per_eV_per_atom": 0.34, "unenhanced_sommerfeld_coefficient_mJ_per_K2_per_mol_of_atoms": 0.81, "density_g_per_cm3": 12.43, "volume_Å3_per_atom": 11.44, "magnetic_order": "none", "formation_energy_with_spin_orbit_eV_per_atom": -1.671, "band_gap_with_spin_orbit_eV": 0.0, "states_at_fermi_level_with_spin_orbit_per_eV_per_atom": 0.34, "dimensions_of_bonding": 3, "is_polar": false, "nearest_neighbours_Å": {"Hf–N": 2.22, "Ta–N": 2.26, "Zr–N": 2.28}, "neighbours": {"Hf1": "6 N at 2.25 Å, 6 Hf at 3.18 Å, 2 Ta at 3.19 Å and 4 Zr at 3.19 Å [HfN₆ octahedron]", "Hf2": "6 N at 2.22 Å, 6 Hf at 3.18 Å, 2 Zr at 3.19 Å and 4 Ta at 3.19 Å [HfN₆ octahedron]", "Zr": "6 N (2 at 2.28 and 4 at 2.29 Å), 4 Ta at 3.18 Å, 2 Zr at 3.18 Å and 6 Hf at 3.19 Å [ZrN₆ octahedron]", "Ta": "6 N at 2.26 Å, 4 Zr at 3.18 Å, 2 Ta at 3.18 Å and 6 Hf at 3.19 Å [TaN₆ octahedron]", "N1": "3 Hf (2 at 2.22 and 1 at 2.25 Å), 1 Ta at 2.26 Å and 2 Zr at 2.29 Å", "N2": "3 Hf (1 at 2.22 and 2 at 2.25 Å), 2 Ta at 2.26 Å and 1 Zr at 2.28 Å"}, "lowest_mixture_of_other_formulas": [{"formula": "HfZrN2", "space_group": "P6_3/mmc", "share_of_atoms": 0.5, "formation_energy_eV_per_atom": -1.97, "structure_is_from": "Alexandria"}, {"formula": "HfN", "space_group": "P6_3/mmc", "share_of_atoms": 0.25, "formation_energy_eV_per_atom": -1.918, "structure_is_from": "OQMD"}, {"formula": "TaN", "space_group": "P-62m", "share_of_atoms": 0.25, "formation_energy_eV_per_atom": -1.359, "structure_is_from": "the Materials Project"}], "energy_above_that_mixture_meV_per_atom": 128}, "notes_on_the_results": {"notes": ["Through its 6 N, Hf1 shares edges with 6 Hf, 4 Zr and 2 Ta, and corners with 6 Ta. Through its 6 N, Hf2 shares edges with 6 Hf, 2 Zr and 4 Ta, and corners with 6 Zr. Through its 6 N, Zr shares edges with 6 Hf, 2 Zr and 4 Ta, and corners with 6 Hf. Through its 6 N, Ta shares edges with 6 Hf, 4 Zr and 2 Ta, and corners with 6 Hf.", "The HfN in the mixture lies 39 meV per atom below a measured form, which is in space group Fm-3m (COD 1539063).", "No lower state came from starting with parallel or opposed spins."]}, "run_times": {"relaxation_and_ground_state": ["The learned potential PET-MAD, first guess at the structure, which DFT may not use (8 atoms): 18 s on 4 vCPUs (AMD EPYC).", "r²SCAN single point, 7 runs (8 atoms): from 11 s (336 k-points, light settings) to 19 s (336 k-points, spin-polarised, light settings) on 4 vCPUs, summing to 97 s.", "r²SCAN single point, 6 runs: from 10 s (8 atoms, 1,008 k-points) to 13 s (16 atoms, 168 k-points, spin-polarised, light settings) on 16 vCPUs (AMD EPYC), summing to 69 s.", "r²SCAN relaxation, 2 runs (8 atoms, 5 steps): 9 s (384 k-points) and 17 s (1,008 k-points) on 16 vCPUs.", "r²SCAN single point with band energies (8 atoms, 432 k-points, bands at 694 k-points): 7 s on 16 vCPUs (AMD EPYC).", "r²SCAN single point with density of states (8 atoms, 250 k-points, 2,000-point k-mesh for the density of states): 9 s on 16 vCPUs (Intel Xeon).", "r²SCAN+SOC single point with density of states (8 atoms, 250 k-points, 2,000-point k-mesh for the density of states): 32 s on 16 vCPUs (AMD EPYC).", "Together these used 46 vCPU-minutes."]}}